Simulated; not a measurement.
{"formula": "CoIn2", "space_group": "P-1", "property": "magnetic moments under pressure", "method": {"name": "r²SCAN, from cells of slightly less and more volume with the shape and atoms relaxed, at 0 K", "program": "dft", "known_error": "In our tests of r²SCAN on three strongly magnetic metals, the net moment's fall with pressure was within 12% of the measured one in two of them, but three times too small in YFe₂, and in 29 crystals whose d ln m/d ln V was 1 or more, another meta-GGA found no magnetic order in half, and typically differed by a factor of two in the rest."}, "notes": ["The remaining notes are on the crystal's structure and ground state.", "r²SCAN puts the magnetic metals Cr, Fe and Co too low in energy beside many of their compounds, so one that has been made can seem unstable, most of all where that element is among its competing phases.", "r²SCAN can give a metal moments that are too large, or that the real one lacks, and can choose the wrong order."], "caution": "Some of these results are doubtful; see the notes after them.", "values": {"log_moment_slope_with_log_volume": 1.62, "hydrostatic_bulk_modulus_GPa": 82.5}, "structure": {"cell": {"a": 5.322, "b": 9.301, "c": 9.375, "alpha": 75.49, "beta": 89.86, "gamma": 82.07}, "sites": [["Co", "2i", 0.0168, 0.0061, 0.2495], ["Co", "2i", 0.1108, 0.495, 0.3907], ["Co", "2i", 0.3887, 0.5058, 0.109], ["Co", "2i", 0.4798, 0.996, 0.2507], ["In", "2i", 0.1308, 0.4228, 0.8909], ["In", "2i", 0.1869, 0.2435, 0.6079], ["In", "2i", 0.1949, 0.2583, 0.2707], ["In", "2i", 0.2306, 0.0803, 0.9761], ["In", "2i", 0.2688, 0.92, 0.5238], ["In", "2i", 0.3026, 0.7432, 0.2298], ["In", "2i", 0.3161, 0.7565, 0.8917], ["In", "2i", 0.3697, 0.5745, 0.6104]], "relaxed_in": "r²SCAN", "starting_structure": "a measured one from the Crystallography Open Database"}, "ground_state": {"method": "r²SCAN", "program": "dft", "energy_above_hull_meV_per_atom": 54, "magnetic_order": "ferrimagnetic", "kind_of_order_is_decided_in_this_method": false}, "notes_on_the_results": {"notes": ["With 2% less and more volume (steps of 0.02 in ln V), and the shape and atoms relaxed, in the same magnetic order, the pressure changes by +1.74 and −1.57 GPa, which is a bulk modulus of 82.5 GPa. Each 1% of volume changes a by 0.33%, b by 0.29% and c by 0.39%, and the angles too.", "The integral of the spin density's size, which is 0.55 μB per atom, changes by −3.36% when squeezed and by +3.14% when stretched, so d ln m/d ln V is 1.62. The net moment changes by −0.018 and +0.017 μB per formula unit.", "Its elastic constants didn't settle whether the structure is mechanically stable, and these results are for it with its symmetry kept.", "The remaining notes are on the crystal's structure and ground state.", "The crystal's relaxation began in space group Fddd with 12 atoms in the primitive cell, and didn't keep that symmetry.", "The magnetic order is undecided, since the lowest states are too close to rank with confidence."]}, "run_times": {"this_property": ["r²SCAN relaxation in a fixed cell, with its SCF unconverged, 7 runs (24 atoms, 240 k-points, spin-polarised): 18 to 27 min each on 16 vCPUs, summing to 2.7 h.", "r²SCAN relaxation in a fixed cell, 7 runs (24 atoms, 240 k-points, spin-polarised): from 54 min (5 steps) to 3.9 h (6 steps) on 32 vCPUs, summing to 15 h.", "r²SCAN relaxation in a fixed cell, 2 runs (24 atoms, 240 k-points, spin-polarised): 35 min (7 steps) and 91 min (6 steps) on 16 vCPUs (AMD EPYC).", "Together these used 549 vCPU-hours."]}}